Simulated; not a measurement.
{"formula": "Au2Ga", "space_group": "Cmc2_1", "property": "Bader charges", "method": {"name": "r²SCAN, with Bader's analysis of the density", "program": "our DFT code", "known_error": "In our tests on over 100 crystals, our DFT code's and VASP's mean charges of an element differed by 0.01 e in the median, and by about 0.3 e at most, in perchlorates, where our DFT code's match a calculation with all the electrons."}, "notes": ["Sites are numbered by element in the order of the structure's list, and are given only where an element's atoms differ by 0.05 e or more.", "A Bader charge is not an oxidation state: in a salt it's usually smaller, and in an alloy it also counts how the atoms share the space.", "Our own script averages the atoms' charges, and gives any maximum of the density on a bond between two like atoms of a non-metal or metalloid to those atoms.", "Electrons between the atoms, as in an electride, count as an atom's unless the density has a maximum there.", "The values leave out spin–orbit coupling.", "The remaining notes are on the crystal's structure and ground state.", "A real form can lie above another if it is made at high pressure or temperature. DFT can also misrank two forms, as r²SCAN puts rutile above anatase, and hcp Co above bcc."], "values": {"mean_charges_e": {"Au": -0.36, "Ga": 0.73}, "charges_of_unlike_sites_e": {"Au1": -0.31, "Au2": -0.4, "Au3": -0.44, "Au4": -0.31, "Ga1": 0.76, "Ga2": 0.7}, "mean_basin_volumes_Å3": {"Au": 19.6, "Ga": 12.4}}, "structure": {"cell": {"a": 3.362, "b": 17.85, "c": 6.875}, "sites": [["Au", "4a", 0, 0.0356, 0], ["Au", "4a", 0, 0.1771, 0.4011], ["Au", "4a", 0, 0.3298, 0.5458], ["Au", "4a", 0, 0.4137, 0.1761], ["Ga", "4a", 0, 0.2098, 0.7709], ["Ga", "4a", 0, 0.4405, 0.8035]], "relaxed_in": "r²SCAN", "starting_structure": "a measured one from the Crystallography Open Database"}, "ground_state": {"method": "r²SCAN", "program": "our DFT code", "energy_above_hull_meV_per_atom": 20, "magnetic_order": "none"}, "notes_on_the_results": {"notes": ["The remaining notes are on the crystal's structure and ground state.", "Another structure of this formula, one from Alexandria in space group P2_1/m, lies 18 meV per atom below the crystal."]}, "run_times": {"this_property": ["Our DFT code, r²SCAN single point with Bader charges (12 atoms, 400 k-points): 70 s on 4 vCPUs (AMD EPYC)."]}}